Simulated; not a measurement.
{"formula": "CoF2", "space_group": "Fm-3m", "property": "orbital make-up of the electronic states", "method": {"name": "r²SCAN+U (U = 2.3 eV on Co), with Löwdin's projections of the states", "program": "our DFT code", "known_error": "In our tests on eleven compounds of Cr to Ni, VASP's U, which acts on other orbitals than our DFT code's, gave the d states 1 to 9 points more of the valence edge, in one made the lowest empty state another band's, and moved the d states' centre up by up to 0.4 eV and the anion's p down by up to 0.6 in the five where those were compared, while another choice of orbitals often changes a share by 10 to 60% of itself."}, "notes": ["Our DFT code projects the states on free atoms' orbitals, made orthogonal by Löwdin's method, and our own script averages over energy, so counts and shares are approximate.", "A shell's centre is the mean energy of the middle 80% of its filled states, over all its element's atoms, and its marks are the means around their 10% and 90% points. Its count includes its share of the bonds, so a formally empty shell has one too.", "What a shell has below the lowest energy that is counted, as in the 2s bands of N, O and F, is left out, so its count can be short.", "Energies are from the valence-band top, and states are counted down to −12 eV. A shell may have gaps between its marks, so its centre is a mean and needn't be a level. Weight in a distant band can pull a mark far out, and the centre too.", "The U lowers the filled states of the shell that it acts on and raises the empty ones, so these figures depend on its size.", "The shares of the highest filled and the lowest empty state are means over any states that are degenerate with them. Those within 0.3 eV can differ, since a flatter band nearby can outweigh that state.", "The rest of the states lies in shells that aren't named, such as most elements' outer s, or in no orbital, as between the atoms. At the lowest empty state it is so large that the named shells are a poor description. Most metals' empty p shells aren't projected on, so their neighbours' counts and shares take in part of that weight.", "The remaining notes are on the crystal's structure and ground state.", "In our tests on five chlorides and bromides, the gap in r²SCAN with a U was up to 1.5 eV too narrow. We have tested no fluoride, whose gap may be several eV too narrow.", "r²SCAN+U can choose the wrong magnetic order, or give one to a crystal that really has none."], "caution": "The crystal's structure or ground state is in some doubt; see the notes after the results.", "values": {"filled_shells": {"Co 3d": {"electrons_per_atom": 7.1, "centre_eV": -1.91, "lower_mark_eV": -5.1, "upper_mark_eV": -0.1}, "F 2p": {"electrons_per_atom": 5.7, "centre_eV": -3.66, "lower_mark_eV": -5.6, "upper_mark_eV": -1.4}}, "shares_within_0.3_eV_of_the_valence_band_top_percent": {"Co 3d": 91, "F 2p": 9}, "shares_within_0.3_eV_of_the_conduction_band_bottom_percent": {"Co 3d": 93, "F 2p": 4, "the rest": 2}, "shares_of_the_highest_filled_state_percent": {"Co 3d": 83, "F 2p": 16}, "shares_of_the_lowest_empty_state_percent": {"the rest": 100}}, "structure": {"cell": {"a": 4.982}, "sites": [["Co", "4a", 0, 0, 0], ["F", "8c", 0.25, 0.25, 0.25]], "relaxed_in": "r²SCAN+U (U = 2.3 eV on Co)", "starting_structure": "a calculated one from the Materials Cloud three-dimensional crystals database, as copied in the data set Massive Atomic Diversity"}, "ground_state": {"method": "r²SCAN+U", "program": "our DFT code", "energy_above_hull_meV_per_atom": 36, "magnetic_order": "antiferromagnetic"}, "notes_on_the_results": {"notes": ["The remaining notes are on the crystal's structure and ground state.", "The crystal lies 36 meV per atom above another structure of this formula, a measured one (COD 2103614) in space group P4_2/mnm.", "The electrons with a U may settle in several states, and this is the lowest that a search found in this cell."]}, "run_times": {"this_property": ["Our DFT code, r²SCAN+U single point with density of states (12 atoms, 6×6×6 k-mesh, 13×13×13 k-mesh for the density of states, spin-polarised): 16 s on 16 vCPUs (AMD EPYC)."]}}